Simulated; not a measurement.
{"formula": "NdAlO3", "space_group": "R-3c", "property": "large polarons", "method": {"name": "r²SCAN, by Fröhlich's model and Feynman's solution of it, from the band masses, the Born charges and the vibrations at Γ", "program": "our DFT code", "known_error": "In our tests on six simple semiconductors and halides, the electrons' coupling lay within 20% of the value that follows from measurements in five (listed by Devreese, arXiv:cond-mat/0004497) and was half of it in CuCl (whose measured phonon we took from memory), and holes, edges of d or f bands and compounds of Pb, Bi or Po weren't tested; none of those tests used our PAW files with 4f in the core."}, "notes": ["With 4f held in the core, the band edges are those of the other electrons, and the real crystal may have a 4f level between them.", "Masses are in electron masses, at the polar phonons' energy from each band edge, and α is the Fröhlich coupling. The model leaves out short-range forces, which can trap a carrier whatever its α.", "Here k is in the reciprocal vectors of the cell that is given.", "The remaining notes are on the crystal's structure and ground state.", "Nd is calculated as trivalent, with its 4f electrons held in the core, so their moment and levels are left out. Its PAW file is pslibrary's, regenerated with an added f projector that was set by agreement with VASP.", "The gap in r²SCAN is usually too narrow, but the 4f levels that are left out, above all Pr's and Tb's, can really lie inside a wide gap, and make the real one narrower still."], "values": {"electron_frohlich_coupling": 2.59, "electron_polaron_binding_meV": 189, "electron_polaron_mass_m_e": 1.6, "hole_frohlich_coupling": null, "hole_polaron_binding_meV": null, "hole_polaron_mass_m_e": null, "mean_longitudinal_polar_phonon_meV": 70}, "structure": {"cell": {"a": 5.335, "c": 12.914}, "sites": [["Nd", "6a", 0, 0, 0.25], ["Al", "6b", 0, 0, 0], ["O", "18e", 0.4514, 0, 0.25]], "relaxed_in": "r²SCAN", "starting_structure": "a calculated one from the Materials Project"}, "ground_state": {"method": "r²SCAN", "program": "our DFT code", "energy_above_hull_meV_per_atom": 0, "magnetic_order_without_4f_moments": "none"}, "notes_on_the_results": {"notes": ["ε∞ is 4.24 and ε₀ is 23.4, and 1/ε∞ − 1/ε₀, as a mean over directions, is 0.192. The longitudinal polar modes that screen most lie between 34 and 93 meV.", "Electrons, at Γ: the conductivity mass is 0.94, and α uses ⟨√m⟩² = 0.90, over 2 bands. Summed over the polar modes, α is 2.59, and with a mean phonon of 70 meV the length √(ħ/2mω) is 7.8 Å. The polaron is bound by 189 meV, and its mass is 1.6. The bands' mixing, which is left out, would make the polaron heavier.", "Holes, at the zone-boundary point k = (0, 0.5, 1): the conductivity mass is 1.8, and α uses ⟨√m⟩² = 2.1. Summed over the polar modes, α is 3.99, and with a mean phonon of 70 meV the length √(ħ/2mω) is 5.0 Å. The polaron is bound by 297 meV, and its mass is 6.3. With the band's anisotropy, the coupling is taken to add to the polaron's mass as α = 4.72 would in a round band. By direction and band, the masses run from about 1.1 to 7.1 or more, so one mass stands for them only roughly. So heavy a carrier, with so short a length, may really be a small polaron, which this model doesn't describe. None of these numbers for the holes counts as a value, since in r²SCAN another valley at Γ, or a flat stretch of the band, lies within 0.05 eV of their edge, and the model leaves that out."]}, "run_times": {"this_property": ["Our DFT code, r²SCAN DFPT Γ-point phonons, permittivity and Born charges with their ground state (10 atoms, 108 k-points, 144-point k-mesh for the field's response in a reduced basis, 768-point k-mesh for the sum of the electric susceptibility): 1.7 min on 16 vCPUs (AMD EPYC).", "Our DFT code, r²SCAN single point with band energies, 4 runs (10 atoms, 108 k-points): from 6 s (bands at 11 k-points) to 8 s (bands at 105 k-points) on 4 vCPUs (AMD EPYC), summing to 27 s.", "Together these used 29 vCPU-minutes."]}}